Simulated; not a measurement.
{"material": "amorphous Si₂₈Ga₁₀Se₆₂", "nominal_atomic_percent": {"Ga": 10.0, "Se": 62.0, "Si": 28.0}, "how_its_cells_were_made": "A learned potential (a NEP) cooled 6 melts of about 100 atoms (starting temperature 1200 K) at 0.7 K/ps, under 0.3 GPa, and another, PET-MAD, annealed them. VASP, in r²SCAN+rVV10 without spin, then relaxed each glass's atoms and volume at 0 K. The melts were cooled under a load, which was chosen to bring six trial glasses near their measured densities. So fast a quench leaves more disorder than a real glass has, and the composition may really crystallise or unmix.", "cell": "Number 4 of 6. One cell's values scatter about the glass's.", "atoms_in_the_cell": {"Ga": 10, "Se": 62, "Si": 28}, "structure": {"method": "A learned potential's quench, last relaxed in r²SCAN+rVV10 by our DFT code.", "cubic_cell_side_angstrom": 14.292, "positions_angstrom": {"Ga": [[5.76, 1.01, 9.22], [5.72, 7.05, 5.96], [7.33, 1.59, 12.01], [11.56, 4.12, 10.2], [7.88, 11.73, 3.38], [5.48, 4.4, 7.48], [9.09, 4.67, 12.6], [0.74, 5.33, 9.88], [0.16, 9.27, 9.02], [2.89, 2.7, 8.8]], "Se": [[2.19, 8.71, 6.12], [0.9, 3.87, 7.94], [3.7, 11.84, 5.83], [1.53, 11.2, 8.86], [11.58, 13.61, 4.26], [0.08, 0.66, 2.92], [12.87, 6.01, 10.3], [13.47, 8.22, 7.05], [12.28, 1.9, 9.79], [1.9, 6.37, 3.22], [5.66, 5.29, 9.73], [6.17, 0.6, 1.15], [11.3, 5.22, 13.39], [7.87, 9.47, 0.15], [10.8, 13.98, 12.91], [1.81, 3.2, 4.67], [0.54, 7.13, 13.47], [8.4, 2.67, 13.7], [8.26, 9.33, 3.75], [10.41, 6.0, 2.47], [12.41, 9.44, 10.17], [7.02, 13.52, 12.36], [7.21, 5.27, 6.16], [5.9, 12.94, 8.9], [4.53, 7.41, 0.6], [9.29, 4.61, 10.2], [7.11, 5.9, 13.26], [3.61, 5.82, 6.55], [7.91, 12.86, 5.5], [2.3, 4.63, 11.84], [2.58, 10.24, 12.81], [12.17, 9.27, 3.7], [5.0, 4.06, 3.39], [5.63, 8.9, 11.52], [10.67, 14.18, 7.58], [1.61, 9.65, 2.06], [4.87, 1.9, 11.43], [10.93, 2.14, 1.47], [13.67, 4.28, 1.79], [2.74, 2.61, 0.99], [5.41, 11.65, 2.69], [8.17, 1.34, 9.67], [12.81, 4.85, 5.53], [0.0, 0.45, 6.9], [14.02, 12.82, 11.33], [2.63, 13.17, 0.88], [0.04, 11.65, 5.36], [5.93, 9.09, 7.13], [9.99, 7.12, 6.01], [9.31, 8.41, 11.45], [3.84, 0.44, 4.04], [1.94, 7.47, 9.7], [4.73, 2.07, 7.28], [1.71, 0.96, 9.91], [10.7, 10.61, 6.58], [5.0, 8.52, 3.83], [13.35, 12.33, 0.79], [9.74, 3.36, 4.98], [11.45, 9.06, 0.23], [9.13, 12.6, 1.62], [9.4, 11.86, 9.96], [14.26, 1.32, 13.54]], "Si": [[1.36, 0.78, 1.01], [3.18, 8.02, 2.37], [7.71, 13.35, 10.21], [12.88, 9.96, 5.75], [3.21, 4.96, 4.44], [10.75, 5.4, 4.65], [3.92, 8.38, 12.89], [12.17, 0.71, 6.05], [12.83, 2.38, 2.74], [10.17, 9.06, 4.79], [4.23, 9.63, 5.77], [9.73, 9.89, 13.2], [4.56, 13.73, 2.12], [11.47, 4.37, 1.18], [13.09, 13.67, 13.24], [3.37, 2.46, 3.16], [13.17, 10.39, 13.86], [1.77, 10.88, 6.65], [12.64, 11.06, 11.69], [10.45, 11.87, 12.05], [4.1, 3.87, 10.44], [14.28, 1.81, 8.73], [6.96, 12.58, 0.61], [10.11, 12.86, 5.82], [7.46, 8.03, 12.7], [11.97, 2.78, 4.94], [2.27, 7.0, 11.98], [0.96, 9.31, 14.15]]}}, "density": {"method": "The volume that VASP's r²SCAN+rVV10 gave after the learned potential's quench.", "known_error": "It was about 4% under the measured density in 32 chalcogenide glasses and films.", "g_per_cm3": 3.63}, "thermal_conductivity": {"method": "Calculated by the harmonic theory of Allen and Feldman, in r²SCAN+rVV10 without spin, by our plane-wave PAW DFT code. That relaxed the cell's atoms again at its volume, to 0.003 eV/Å, and found its force constants by perturbation theory, at 420 eV and Γ. They were interpolated to 4×4×4 wavevectors, with the long-ranged forces of the Born charges. A mode's diffusivity sums its couplings to the others by the heat flux, and we gave that sum's delta function a Gaussian's standard deviation of 0.52 meV, which is four spacings of the lower half of the modes. The modes have Bose–Einstein statistics, and the structure is frozen at every temperature. Anharmonicity, the long free paths of sound waves, any electrons' heat and a film's interfaces are left out.", "known_error": "It usually reads low, and it failed its check on changes. For about 35 chalcogenide glasses and films at room temperature, it gave a median of about 0.75 of the measured value, and 0.6 to 1.15 for eight in ten. Most bulk selenides read about 0.7, as did Ge₂Sb₂Te₅, the best-measured film, while one laboratory's films and two Te-rich glasses mostly read high. It followed the changes among bulk Ge–Ga–Se glasses, but among like tellurides it did worse than assuming none. Other temperatures are unchecked, and many such glasses soften or crystallise below 600 K.", "at_300_k_w_per_m_k": 0.168, "along_x_y_and_z_at_300_k_w_per_m_k": [0.191, 0.182, 0.132], "by_temperature_w_per_m_k": {"100 K": 0.142, "150 K": 0.155, "200 K": 0.162, "250 K": 0.166, "300 K": 0.168, "400 K": 0.171, "500 K": 0.173, "600 K": 0.174}}, "dielectric_response": {"method": "Perturbation theory in r²SCAN+rVV10 by our DFT code, on one shifted k-point, with the ions' part from the harmonic modes at Γ. One soft mode can dominate that part in a cell.", "known_error": "These weren't checked against measurements, and defect levels in a quenched cell's gap can inflate them. In 99 chalcogenide cells the electronic constant was a median 6% above that of a method in VASP, and the static one 9%.", "electronic_dielectric_constant": 5.48, "static_dielectric_constant": 7.58, "mean_born_charges_e": {"Ga": 2.24, "Se": -1.29, "Si": 2.06}}, "run_times": ["r²SCAN+rVV10 relaxation, perturbation theory with a field and Allen–Feldman sums in our DFT code (100 atoms): 2,462 s on 16 vCPUs (AMD EPYC)."]}